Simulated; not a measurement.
{"property": "formation energy and charge levels of a defect in a 2D semiconductor or insulator", "host": "monolayer SnSe₂ (1T)", "formula": "SnSe2", "defect": "an adatom of Si", "symbol": "Si_ad", "series": ["Adatoms on monolayer SnSe₂, with what is put in changing", "Monolayers with Si as an adatom, with the host changing"], "method": "Plane-wave PAW DFT in our DFT code, on a free-standing monolayer that repeats only in its plane, with no symmetry and no vibrations. r²SCAN+rVV10 made 109 rough relaxations in a cell of 36 sites at one k-point, from different sites, remade bonds, random moves and net spins, and from the lowest neutral shapes among 120 relaxations in a learned potential. The search had no starts from the learned potential PET-MAD. In 3,051 other cases its starts gave a neutral form over 0.1 eV (4% of a typical gap) below the other first starts' in 1.0%, and such a form of another defect in 2.4%. That test covered only neutral states. r²SCAN+rVV10 relaxed the lowest few at each charge in the main cell of 108 sites at Γ, and HSE06, which has no dispersion here, relaxed the lowest few of those, and each charge's shape at the next. r²SCAN+rVV10 also tried HSE06's lowest. rev-vdW-DF2 relaxed only r²SCAN+rVV10's lowest, or failing that HSE06's. Each of these three functionals has its own lattice, which is held. Forces were brought under 0.025 eV/Å. The charges from −2 to +2 were tried. The screened hybrid is a single point on HSE06's structure. It is r²SCAN with a share of exact exchange that follows the sheet's calculated screening, from 10% at short range to 100% at long range. Spin–orbit coupling is only in the values that name it, which are single points with any moment along the normal. Each listed charge's lowest state in the main cell was tested by our DFT code's search for lower electronic states. A charged cell is corrected to a lone defect by our own form of the dielectric-slab correction (after Komsa and others, Phys. Rev. X 4, 031044), with r²SCAN+rVV10's static polarisabilities and the far atoms' potentials. The large cell has 192 sites.", "lab_check_and_known_error": "This kind missed its lab check for levels, sites and ionisation energies, and passed it for the type of doping. The levels were measured by tunnelling in Mo and W dichalcogenides on substrates, while these sheets are free, and are themselves uncertain by 0.1 to 0.35 eV. With spin–orbit shifts added, HSE06's one-electron levels missed 21 measured depths by 0.30 eV on average (14% of the gap, against a mark of 10%), mostly by being shallower, and ordered 87% of clearly different pairs rightly. Its charge transition levels missed 12 by 0.29 eV (15%), the screened hybrid's by 0.27 (14%), and both ordered only 55% rightly. HSE06 had the measured type of doping in 24 of 26 cases, and the site, shape or spin in 10 of 14, some of them measured on thicker crystals, and two hosts' ionisation energies missed by 3% on average. Before doubtful measurements were set aside those were 25 of 29, 10 of 15 and, for three hosts, 6%. No formation energy was checked against a measurement. In r²SCAN+rVV10, and mostly in Mo and W dichalcogenides, a cell about twice as large moved formation energies and levels by 0.02 eV on average (under 1% of the mean energy or gap), though a shallow carrier's can move by 0.2. In that functional VASP repeated 49 formation energies to 0.02 eV on average (0.7% of their mean size), and 99 levels to under 0.01 eV (0.3% of the gap). In 59 cases from across this kind, a search with three times the starts found an HSE06 state that was over 0.1 eV lower (4% of a typical gap) at 10 of 195 charges, by up to 0.85 eV, though at none in a Mo or W dichalcogenide.", "definitions": "A defect counts as named while its guests stay near their sites and no other atom leaves its own by most of a bond. Other defects of the same atoms, such as swaps, weren't searched in full. Charge transition levels are thermodynamic, between the lowest shapes and spins found at each charge, and include the weakly screened energy of charging a sheet in vacuum. Of the band gaps, only the screened hybrid's and G₀W₀'s have that energy too, so a level just beyond another method's edge (a negative depth) can be inside a free sheet's gap. The screened hybrid's depths can be a few tenths of an eV too large, as its gap is mostly wider than G₀W₀'s and lacks spin–orbit coupling. A substrate or a dielectric would narrow the gap, and make donors and acceptors shallower. A carrier spreads over the cell if its mean weight on the outer half of the atoms is over 60% of that on all. A charge that is only such a carrier isn't counted, and a method that doesn't hold a charge has no value for its levels. A defect that is positive at mid-gap acts as a donor, and one that is negative as an acceptor, while a neutral one may still be a deep trap. There two charges are given where a level lies within 0.1 eV, and a neutral defect's spread carrier counts as given up. The screening length is 2π times the in-plane polarisability. One-electron levels are Kohn–Sham eigenvalues above that method's valence band, aligned by the far atoms with no charge correction. They're among the ten bands on either side of the last filled one, less those that spread over the cell. Without spin or spin–orbit coupling each holds two electrons. HSE06's solid reservoirs have r²SCAN+rVV10's cells, which are scaled to its own minimum unless they hold layers, chains or molecules. In a limit that is rich in one of the host's elements, the monolayer sets the other's, and no further compound is considered. A method in which the monolayer is unstable against its elements has no such limits. Heights count from the bent sheet, and nearest atoms are in Å from the defect's middle, with z along the normal. Moments are Hirshfeld's. A small v is a vacancy.", "notes": ["In HSE06 and r²SCAN+rVV10 neutral Si_ad is metastable, since the same atoms are lower as another defect, which is described at the end. No barrier between them was calculated, and no other neutral value is of that form.", "At the charge -1, r²SCAN+rVV10 didn't hold a further electron at the defect, though a run held it with the same atoms as another defect.", "At the charge -2, r²SCAN+rVV10 didn't hold a further electron at the defect."], "host_values": {"lattice_constants_Å": {"HSE06": [3.823], "r²SCAN+rVV10": [3.815], "rev-vdW-DF2": [3.848]}, "bonds_in_HSE06_Å": {"Sn–Se": [2.7]}, "band_gap_eV": {"HSE06": 1.52, "screened hybrid": 2.36, "r²SCAN+rVV10": 1.1, "rev-vdW-DF2": 0.71, "r²SCAN+rVV10 with spin–orbit coupling": 1.08, "G₀W₀ from r²SCAN, on HSE06's structure": 2.19}, "valence_band_from_the_vacuum_eV": {"HSE06": -6.58, "screened hybrid": -7.05, "r²SCAN+rVV10": -6.34, "rev-vdW-DF2": -6.17, "r²SCAN+rVV10 with spin–orbit coupling": -6.29}, "static_screening_length_in_r²SCAN+rVV10_Å": 57.8, "carriers_trapped_by_the_perfect_sheet": {"about": "In the same cells and methods, the sheet with no defect was searched for a pair of holes or of electrons that traps itself, from joined atoms and broken bonds, and in HSE06 for a single carrier, from a few distortions. A positive depth means that they are lower trapped than in the band, and a negative one that the state is metastable. No barrier to trapping was calculated, and none of this was checked against a measurement.", "states": [{"carriers": "two holes", "structure_in_HSE06": "Of the host's atoms, these have drawn together: Se–Se from 3.82 to 2.39 Å. Of the host's atoms, these have drawn apart: Se–Sn from 2.70 to 3.85 Å (×2). The sheet bends by 0.2 Å across the cell.", "transition": "(+2/0)", "above_the_valence_band_eV": {"HSE06": -0.08, "screened hybrid": 0.24, "r²SCAN+rVV10": -0.44}}]}, "formation_energy_eV_per_formula_unit": {"HSE06": -1.22, "r²SCAN+rVV10": -1.11, "rev-vdW-DF2": -0.81}}, "formation_energy_when_neutral_eV": {"caution": "Some of these results are doubtful; see the notes after them.", "from diamond-structure Si": {"HSE06": 1.45, "r²SCAN+rVV10": 1.38, "rev-vdW-DF2": 0.68, "r²SCAN+rVV10 in the large cell": 1.5}, "notes_on_the_results": {"caution": ["The defect overlaps its images, so this value depends on the cell's size. In r²SCAN+rVV10 it moves by +0.34 eV from Γ to the zone's boundary. In r²SCAN+rVV10 and rev-vdW-DF2 a carrier spreads over the cell, unlike in HSE06. At the charge 0 the same atoms were 1.0 eV lower as another defect, in HSE06, which isn't counted."]}}, "energy_released_as_the_free_neutral_atom_joins_the_sheet_eV": {"HSE06": 3.13, "r²SCAN+rVV10": 3.43, "rev-vdW-DF2": 3.94, "r²SCAN+rVV10 in the large cell": 3.31}, "charge_with_the_Fermi_level_at_mid_gap": {"HSE06": "+1", "screened hybrid": "+1", "r²SCAN+rVV10": "+1", "rev-vdW-DF2": "+1"}, "charges_stable_within_the_gap": {"HSE06": [2, 1, 0], "screened hybrid": [2, 1, 0]}, "charge_transition_levels": [{"transition": "(+2/+1)", "caution": "Some of these results are doubtful; see the notes after them.", "from_the_vacuum_eV": {"HSE06": -6.03, "screened hybrid": -6.07, "r²SCAN+rVV10": -6.19, "rev-vdW-DF2": -6.37, "r²SCAN+rVV10 with spin–orbit coupling": -6.18, "r²SCAN+rVV10 in the large cell": -6.14}, "above_the_valence_band_eV": {"HSE06": 0.55, "screened hybrid": 0.98, "r²SCAN+rVV10": 0.14, "rev-vdW-DF2": -0.2, "r²SCAN+rVV10 with spin–orbit coupling": 0.12, "r²SCAN+rVV10 in the large cell": 0.2}, "below_the_conduction_band_eV": {"HSE06": 0.97, "screened hybrid": 1.38, "r²SCAN+rVV10": 0.96, "rev-vdW-DF2": 0.91, "r²SCAN+rVV10 with spin–orbit coupling": 0.96, "r²SCAN+rVV10 in the large cell": 0.91}, "notes_on_the_results": {"caution": ["The defect overlaps its images, so this value depends on the cell's size. In r²SCAN+rVV10 it moves by +0.12 eV from Γ to the zone's boundary. In rev-vdW-DF2 a carrier spreads over the cell, unlike in HSE06. At the charge +2 the same atoms were 1.2 eV lower as another defect, in r²SCAN+rVV10's rough search, which isn't counted. At the charge +1 the same atoms were 1.1 eV lower as another defect, in r²SCAN+rVV10's rough search, which isn't counted."]}}, {"transition": "(+1/0)", "caution": "Some of these results are doubtful; see the notes after them.", "from_the_vacuum_eV": {"HSE06": -5.56, "screened hybrid": -5.58, "r²SCAN+rVV10": -5.69, "rev-vdW-DF2": -5.88, "r²SCAN+rVV10 with spin–orbit coupling": -5.68, "r²SCAN+rVV10 in the large cell": -5.65}, "above_the_valence_band_eV": {"HSE06": 1.02, "screened hybrid": 1.46, "r²SCAN+rVV10": 0.65, "rev-vdW-DF2": 0.29, "r²SCAN+rVV10 with spin–orbit coupling": 0.62, "r²SCAN+rVV10 in the large cell": 0.69}, "below_the_conduction_band_eV": {"HSE06": 0.5, "screened hybrid": 0.9, "r²SCAN+rVV10": 0.46, "rev-vdW-DF2": 0.42, "r²SCAN+rVV10 with spin–orbit coupling": 0.46, "r²SCAN+rVV10 in the large cell": 0.42}, "notes_on_the_results": {"caution": ["The defect overlaps its images, so this value depends on the cell's size. In r²SCAN+rVV10 it moves by +0.19 eV from Γ to the zone's boundary. In r²SCAN+rVV10, rev-vdW-DF2 and r²SCAN+rVV10 with spin–orbit coupling a carrier spreads over the cell, unlike in HSE06. At the charge +1 the same atoms were 1.1 eV lower as another defect, in r²SCAN+rVV10's rough search, which isn't counted. At the charge 0 the same atoms were 1.0 eV lower as another defect, in HSE06, which isn't counted."]}}], "agreement_of_the_methods": "HSE06, r²SCAN+rVV10 and rev-vdW-DF2 agree on the sign of the formation energy from the elements, and span 0.77 eV, or 53% of the largest. HSE06, screened hybrid, r²SCAN+rVV10 and rev-vdW-DF2 agree on its charge at mid-gap. From the vacuum, the 4 functionals' (+2/+1) levels span 0.34 eV, or 22% of HSE06's gap. From the vacuum, the 4 functionals' (+1/0) levels span 0.32 eV, or 21% of HSE06's gap.", "states": [{"charge": 2, "method": "HSE06", "net_spin_μB": 0, "structure": "One Si lies 1.47 Å beyond the sheet's outer plane of atoms, in line with a site of Se on the sheet's far side along the normal, with 3 Se at 2.48 Å. Of the host's atoms, these have drawn apart: Se–Sn from 2.70 to 3.21 Å and Se–Sn from 2.70 to 3.22 Å (×2).", "Bader_charges_e": ["Si +1.02"], "one_electron_levels_in_the_gap_eV": {"HSE06": [], "r²SCAN+rVV10 with spin–orbit coupling": []}, "charge_correction_eV": 2.23, "nearest_atoms": ["Si 0.00 0.00 3.13", "Se 1.82 1.05 1.82", "Se 0.00 -2.10 1.82", "Se -1.82 1.05 1.81", "Sn 0.00 2.22 0.15", "Sn -1.93 -1.11 0.15", "Sn 1.93 -1.12 0.15"]}, {"charge": 1, "method": "HSE06", "net_spin_μB": 1, "structure": "One Si lies 1.44 Å beyond the sheet's outer plane of atoms, in line with a site of Se on the sheet's far side along the normal, with 3 Se at 2.47 Å.", "Bader_charges_e": ["Si +1.00"], "one_electron_levels_in_the_gap_eV": {"HSE06": ["1.22: up, filled, 64% on Se, 32% on Sn"], "r²SCAN+rVV10 with spin–orbit coupling": ["0.85: filled"]}, "charge_correction_eV": 0.59, "nearest_atoms": ["Si 0.00 0.00 3.08", "Se -1.82 1.05 1.78", "Se 1.82 1.05 1.79", "Se 0.00 -2.10 1.78", "Sn -1.93 -1.12 0.11", "Sn 0.01 2.23 0.11", "Sn 1.94 -1.12 0.12"]}, {"charge": 0, "method": "HSE06", "net_spin_μB": 0, "structure": "One Si lies 1.41 Å beyond the sheet's outer plane of atoms, in line with a site of Se on the sheet's far side along the normal, with 3 Se at 2.46 Å.", "Bader_charges_e": ["Si +0.97"], "one_electron_levels_in_the_gap_eV": {"HSE06": ["1.18: filled, 63% on Se, 32% on Sn, 5% on Si"], "r²SCAN+rVV10 with spin–orbit coupling": []}, "nearest_atoms": ["Si 0.00 0.00 3.02", "Se 1.81 1.05 1.73", "Se 0.00 -2.10 1.73", "Se -1.82 1.05 1.73", "Sn 1.94 -1.12 0.05", "Sn 0.00 2.25 0.06", "Sn -1.95 -1.12 0.06"], "next_states_found": [{"higher_by_eV": {"HSE06": 0.06}, "net_spin_μB": 0, "structure": "One Si lies 0.62 Å beyond the sheet's outer plane of atoms, in line with a site of Sn along the normal, with 3 Se at 2.61 (×2) and 2.63 Å and 1 Sn at 2.62 Å. Of the host's atoms, these have drawn apart: Se–Sn from 2.70 to 3.39 Å (×3)."}, {"higher_by_eV": {"HSE06": 0.16}, "net_spin_μB": 2, "structure": "One Si lies 1.42 Å beyond the sheet's outer plane of atoms, in line with a site of Se on the sheet's far side along the normal, with 3 Se at 2.46 Å."}]}], "lowest_neutral_shapes_of_the_search": [{"method": "r²SCAN+rVV10, roughly, in the small cell", "above_the_lowest_eV": 0.0, "net_spin_μB": 0, "structure": "One Si lies 0.61 Å beyond the sheet's outer plane of atoms, in line with a site of Sn along the normal, with 3 Se at 2.56 (×2) and 2.68 Å and 1 Sn at 2.61 Å. Of the host's atoms, these have drawn apart: Se–Sn from 2.71 to 3.39 Å (×3)."}, {"method": "r²SCAN+rVV10, roughly, in the small cell", "above_the_lowest_eV": 0.11, "net_spin_μB": 0, "structure": "One Si lies 1.40 Å beyond the sheet's outer plane of atoms, in line with a site of Se on the sheet's far side along the normal, with 3 Se at 2.45 and 2.47 (×2) Å."}, {"method": "r²SCAN+rVV10, roughly, in the small cell", "above_the_lowest_eV": 0.25, "net_spin_μB": 0, "structure": "One Si lies 1.26 Å beyond the sheet's outer plane of atoms, in line with a site of Sn along the normal, with 3 Se at 2.49 Å."}, {"method": "r²SCAN+rVV10, roughly, in the small cell", "above_the_lowest_eV": 0.41, "net_spin_μB": 2, "structure": "One Si lies 1.34 Å beyond the sheet's outer plane of atoms, in line with a site of Sn along the normal, with 3 Se at 2.40 and 2.52 (×2) Å."}], "the_same_neutral_atoms_as_another_defect": {"lower_by_eV": {"HSE06": 1.0, "r²SCAN+rVV10": 1.04}, "method": "HSE06", "net_spin_μB": 0, "structure": "One Sn lies 1.31 Å along the normal from a site of Sn, with 1 Si at 2.49 Å and 3 Se at 2.53 Å. From it, that site's other neighbours are 3 Se at 3.73 and 3.79 (×2) Å. One Si lies 1.18 Å along the normal from a site of Sn, with 3 Se at 2.27 Å and 1 Sn at 2.49 Å."}, "run_times": ["r²SCAN+rVV10 single point in our DFT code (36 atoms): 18 s on 4 vCPUs (AMD EPYC).", "r²SCAN+rVV10 rough relaxations of the search, up to eight in turn, in our DFT code, 18 runs (37 atoms): 271 to 1,045 s each on 4 vCPUs (AMD EPYC 9755).", "relaxations with a learned potential, and not DFT (37 atoms): 7 s on one shared H100.", "r²SCAN+rVV10 single point in our DFT code, 5 runs (108 to 109 atoms): 45 to 220 s each on 16 vCPUs (AMD EPYC, AMD EPYC 9755).", "r²SCAN+rVV10 relaxation in our DFT code, 19 runs (109 atoms): 178 to 525 s each on 16 vCPUs (AMD EPYC 9755, Intel Xeon 6975P-C).", "HSE06 single point in our DFT code (108 atoms): 14 s on one H200.", "HSE06 relaxation in our DFT code, 6 runs (109 atoms): 13 to 22 s each on one H100.", "r²SCAN+rVV10 search for a lower electronic state in our DFT code, 4 runs (109 atoms): 333 to 440 s each on 16 vCPUs (AMD EPYC 9755, Intel Xeon Platinum 8488C).", "HSE06 search for a lower electronic state in our DFT code, 5 runs (109 atoms): 34 to 45 s each on one H100.", "screened hybrid single point in our DFT code (108 atoms): 36 s on one H200.", "screened hybrid single point with a search for a lower electronic state in our DFT code, 3 runs (109 atoms): 57 to 109 s each on one H100.", "rev-vdW-DF2 single point in our DFT code (108 atoms): 47 s on 16 vCPUs (AMD EPYC).", "rev-vdW-DF2 relaxation with a search for a lower electronic state in our DFT code, 3 runs (109 atoms): 172 to 511 s each on 16 vCPUs (AMD EPYC 9755).", "r²SCAN+rVV10 spin–orbit single point in our DFT code (108 atoms): 14 s on one H200.", "r²SCAN+rVV10 spin–orbit single point with a search for a lower electronic state in our DFT code, 3 runs (109 atoms): 14 to 38 s each on one H100.", "r²SCAN+rVV10 single point in our DFT code (192 atoms): 13 s on one H200.", "r²SCAN+rVV10 relaxation in our DFT code, 3 runs (193 atoms): 19 to 52 s each on one H100."]}